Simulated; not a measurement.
{"formula": "FePd6Au2", "space_group": "C2/m", "property": "Bader charges", "method": {"name": "r²SCAN, with Bader's analysis of the density", "program": "our DFT code", "known_error": "In our tests on over 100 crystals, our DFT code's and VASP's mean charges of an element differed by 0.01 e in the median, and by about 0.3 e at most, in perchlorates, where our DFT code's match a calculation with all the electrons."}, "notes": ["Sites are numbered by element in the order of the structure's list, and are given only where an element's atoms differ by 0.05 e or more.", "A Bader charge is not an oxidation state: in a salt it's usually smaller, and in an alloy it also counts how the atoms share the space.", "Our own script averages the atoms' charges, and gives any maximum of the density on a bond between two like atoms of a non-metal or metalloid to those atoms.", "Electrons between the atoms, as in an electride, count as an atom's unless the density has a maximum there.", "The values leave out spin–orbit coupling.", "The remaining notes are on the crystal's structure and ground state.", "r²SCAN puts the magnetic metals Cr, Fe and Co too low in energy beside many of their compounds, so one that has been made can seem unstable, most of all where that element is among its competing phases.", "r²SCAN can give a metal moments that are too large, or that the real one lacks, and can choose the wrong order."], "values": {"mean_charges_e": {"Fe": 0.93, "Pd": -0.06, "Au": -0.29}, "charges_of_unlike_sites_e": {"Pd1": -0.05, "Pd2": -0.13, "Pd3": 0.01}, "mean_basin_volumes_Å3": {"Fe": 10.8, "Pd": 15.3, "Au": 17.4}}, "structure": {"cell": {"a": 8.744, "b": 3.96, "c": 8.309, "beta": 107.43}, "sites": [["Fe", "2a", 0, 0, 0], ["Pd", "4i", 0.0005, 0, 0.6722], ["Pd", "4i", 0.3346, 0, 0.1074], ["Pd", "4i", 0.335, 0, 0.4446], ["Au", "4i", 0.3343, 0, 0.7793]], "relaxed_in": "r²SCAN", "starting_structure": "a calculated one from the Alexandria database"}, "ground_state": {"method": "r²SCAN", "program": "our DFT code", "energy_above_hull_meV_per_atom": 19, "magnetic_order": "ferromagnetic"}, "run_times": {"this_property": ["Our DFT code, r²SCAN single point with Bader charges (9 atoms, 784 k-points, spin-polarised): 82 s on 16 vCPUs (AMD EPYC)."]}}